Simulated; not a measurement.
{"formula": "LiCoO2", "space_group": "R-3m", "property": "the elastic constants, and the bulk, shear and Young's moduli", "method": {"name": "small strains, starting from the crystal as relaxed in r²SCAN", "program": "VASP 6.6.1", "run_in": "r²SCAN", "as_run": ["VASP strained the relaxed crystal, in r²SCAN."], "by_quantity": ["bulk modulus: r²SCAN, Hill's mean"], "in_general": "The cell is strained slightly along each independent direction, its atoms are relaxed, and the elastic constants are read from the stresses, in the ground state's own method and magnetic order. The moduli are Hill's means for a dense polycrystal at 0 K. They say how a perfect crystal gives at first, and nothing of when it yields or breaks. Our DFT code, VASP or ABINIT gives the forces and stresses, and our own scripts fit the constants to them. Outside our DFT code they also relax the atoms, and they correct VASP's stress for its cutoff."}, "notes": ["VASP strained the relaxed crystal, in r²SCAN."], "structure": {"cell": {"a": 2.81, "c": 13.944}, "sites": [["Li", "3a", 0, 0, 0], ["Co", "3b", 0, 0, 0.5], ["O", "6c", 0, 0, 0.2397]], "relaxed_in": "r²SCAN", "starting_structure": "a measured one from the Crystallography Open Database"}, "values": {"bulk_modulus_in_GPa": 168, "shear_modulus_in_GPa": 104, "Young's_modulus_in_GPa": 259}, "notes_on_the_results": {"notes": ["Elastic constants in GPa (atoms relaxed under strains of about 1%, x along a and y in the plane of a and b): C₁₁ = 405, C₁₂ = 112, C₁₃ = 72.4, C₃₃ = 247, C₄₄ = 70.0, C₁₄ = −3.0.", "A polycrystal, by Hill's mean: bulk modulus 168 GPa, shear modulus 104 GPa, Young's modulus 259 GPa, Poisson's ratio 0.24."]}, "run_times": {"this_calculation": ["The learned potential PET-OMat, finite-difference Hessian to precondition DFT's relaxation, 4 runs (4 atoms): 11 s each on 4 vCPUs (AMD EPYC), summing to 44 s.", "VASP, r²SCAN relaxation in a fixed cell for the elastic constants, 4 runs (4 atoms, 500 k-points, 3 steps): 3.2 to 3.3 min each on 4 vCPUs (AMD EPYC), summing to 13 min.", "Together these used 55 vCPU-minutes."]}}